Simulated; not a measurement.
{"formula": "AgIrBr4", "space_group": "C2/m", "property": "one free layer's structure and bands, and the energy to peel it off the crystal", "method": {"name": "r²SCAN+rVV10, with HSE06 for the gap that is marked so", "program": "dft", "known_error": "In our tests its exfoliation energies lay within the wide scatter of measurements for three crystals and 35% under the one measurement for a fourth, the gaps of 11 monolayers were on average a fifth narrower than tunnelling spectra give on a substrate (which itself narrows them), and the ionisation energies of three dichalcogenides were within 0.15 eV of the usual values on a substrate, so that with the narrow gaps their affinities came out 0.4 to 0.6 eV too large, while wide-gap BN's ionisation energy was 1.5 eV too small. Those tests were all without HSE06."}, "notes": ["Here k is in the reciprocal vectors of the layer's cell.", "The layer's other figures leave out spin–orbit coupling.", "The shortest contact between the crystal's layers is Br–Br.", "The layer was relaxed with about 14 Å of vacuum between its images, keeping its symmetry, and wasn't tested for distortions or unstable vibrations. Its cell is converged to about 0.3% by its stress, with any steps made between relaxations in fixed cells.", "The space group and the ground state are the bulk crystal's, as are the sizes of the errors in the later notes, though their warnings about the method hold for the layer too.", "The remaining notes are on the crystal's structure and ground state.", "r²SCAN+rVV10 puts Cu's and Ag's filled d levels too high, so such a compound's gap is typically 1 to 2 eV too narrow, and can close."], "caution": "Some of these results are doubtful; see the notes after them.", "values": {"exfoliation_energy_meV_per_Å2": 18.0, "exfoliation_energy_meV_per_atom": 80, "layer_band_gap_eV": 0.86, "layer_gap_is_direct": false, "layer_least_direct_gap_eV": 1.41, "layer_valence_top_at": "Γ", "layer_conduction_bottom_at": "a point near k = (0.25, 0.18)", "layer_band_gap_hse06_eV": 1.87, "layer_band_gap_with_spin_orbit_eV": 0.91, "layer_ionisation_energy_eV": 5.42, "layer_electron_affinity_eV": 4.56, "layer_magnetic_order": "none", "layer_thickness_between_outermost_nuclei_Å": 2.84, "layer_strain_when_freed_percent": {"least": -0.2, "greatest": 0.3}, "layer_spacing_in_the_crystal_Å": 5.71, "shortest_contact_between_layers_Å": 3.59}, "structure": {"free_layer": {"layer_group_in_its_standard_setting": "p2/m11", "cell": {"a": 3.741, "b": 7.15, "gamma": 90.0}, "columns": ["element", "x", "y", "height_Å"], "atoms": [["Ag", 0.0, 0.0, 0.0], ["Ir", 0.5, 0.5, 0.0], ["Br", 0.5, 0.7878, -1.421], ["Br", 0.0, 0.3722, -1.391], ["Br", 0.0, 0.6278, 1.391], ["Br", 0.5, 0.2122, 1.421]], "relaxed_in": "r²SCAN+rVV10"}, "bulk_crystal": {"cell": {"a": 11.692, "b": 3.748, "c": 7.129, "beta": 102.53}, "sites": [["Ag", "2a", 0, 0, 0], ["Ir", "2d", 0, 0.5, 0.5], ["Br", "4i", 0.1189, 0, 0.4091], ["Br", "4i", 0.3726, 0, 0.1688]], "relaxed_in": "r²SCAN+rVV10", "starting_structure": "a calculated one from the Alexandria database"}}, "ground_state": {"method": "r²SCAN+rVV10", "program": "dft", "energy_above_hull_meV_per_atom": 37, "magnetic_order": "none"}, "notes_on_the_results": {"notes": ["Where the edges lie is less sure than the gap, since other valleys may come close.", "In HSE06, by the DFT code, at the same positions and without spin–orbit coupling, the layer's gap is 1.87 eV, indirect by 0.62 eV. The crystal's gap in HSE06 is 1.87 eV.", "In the DFT code's r²SCAN+rVV10, the layer's gap is 0.91 eV with spin–orbit coupling and 0.86 eV without."]}, "run_times": {"this_property": ["r²SCAN+rVV10 single point, 14 runs (6 atoms): from 16 s to 39 s (both of those: 315 k-points) on 4 vCPUs (Intel Xeon), summing to 5.7 min.", "r²SCAN+rVV10 single point (6 atoms, 315 k-points): 8 s on 16 vCPUs (Intel Xeon).", "r²SCAN+rVV10 relaxation in a fixed cell, 4 runs (6 atoms, 45 k-points, cell with vacuum): from 8 s to 14 s (both of those: 4 steps) on 16 vCPUs (Intel Xeon), summing to 44 s.", "r²SCAN+rVV10 single point with band energies, 4 runs (6 atoms, 45 k-points, cell with vacuum): from 8 s (bands at 97 k-points) to 24 s (bands at 49 k-points) on 16 vCPUs (Intel Xeon), summing to 52 s.", "HSE06 single point with band energies (6 atoms, 32 k-points, bands at 5 k-points, cell with vacuum): 17 s on 32 vCPUs (Intel Xeon).", "HSE06 single point with band energies (6 atoms, 108 k-points, bands at 8 k-points): 24 s on 16 vCPUs (Intel Xeon).", "r²SCAN+rVV10+SOC single point with band energies (6 atoms, 30 k-points, bands at 15 k-points): 16 s on 16 vCPUs (Intel Xeon).", "Together these used 70 vCPU-minutes."]}}